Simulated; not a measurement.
{"formula": "C19H12BrN3O2", "space_group": "P-1", "property": "band gap", "method": {"name": "HSE06, without phonons or spin–orbit coupling, but for the values that name the coupling", "program": "dft", "known_error": ""}, "notes": ["Coordinates of k are in the reciprocal axes of the conventional cell."], "values": {"band_gap_eV": 2.19, "gap_type": "direct", "valence_top_at": "zone-boundary point k = (0, 0.5, 0)", "conduction_bottom_at": "zone-boundary point k = (0, 0.5, 0)", "least_direct_gap_eV": 2.19, "band_gap_with_spin_orbit_eV": 2.19}, "structure": {"cell": {"a": 7.445, "b": 9.906, "c": 11.883, "alpha": 70.08, "beta": 76.43, "gamma": 91.21}, "sites": [["C", "2i", 0.0729, 0.1364, 0.3269], ["C", "2i", 0.0845, 0.081, 0.2334], ["C", "2i", 0.1466, 0.5128, 0.138], ["C", "2i", 0.1561, 0.529, 0.2493], ["C", "2i", 0.1673, 0.6313, 0.0299], ["C", "2i", 0.1869, 0.6642, 0.2566], ["C", "2i", 0.1976, 0.0992, 0.4004], ["C", "2i", 0.1988, 0.7678, 0.0354], ["C", "2i", 0.2082, 0.7819, 0.1479], ["C", "2i", 0.2216, 0.9911, 0.2144], ["C", "2i", 0.2357, 0.2005, 0.811], ["C", "2i", 0.2398, -0.0033, 0.9968], ["C", "2i", 0.2698, 0.3449, 0.736], ["C", "2i", 0.274, 0.1519, 0.9275], ["C", "2i", 0.3333, 0.0091, 0.3828], ["C", "2i", 0.3456, 0.9551, 0.2887], ["C", "2i", 0.3411, 0.4425, 0.7791], ["C", "2i", 0.351, 0.2528, 0.9666], ["C", "2i", 0.3832, 0.3982, 0.893], ["H", "2i", 0.0139, 0.8955, 0.8235], ["H", "2i", 0.0331, 0.7951, 0.6551], ["H", "2i", 0.123, 0.4052, 0.1363], ["H", "2i", 0.1376, 0.4341, 0.3322], ["H", "2i", 0.1591, 0.6193, 0.9438], ["H", "2i", 0.1908, 0.6759, 0.3433], ["H", "2i", 0.1814, 0.1232, 0.7781], ["H", "2i", 0.2394, 0.3797, 0.6464], ["H", "2i", 0.3916, 0.2194, 0.0529], ["H", "2i", 0.4289, 0.9823, 0.4406], ["H", "2i", 0.4522, 0.8865, 0.2719], ["H", "2i", 0.4445, 0.4756, 0.9228], ["O", "2i", 0.0638, 0.2331, 0.5169], ["O", "2i", 0.2964, 0.1201, 0.5642], ["N", "2i", 0.1851, 0.1548, 0.5004], ["N", "2i", 0.2216, 0.9016, 0.944], ["N", "2i", 0.2323, 0.9301, 0.1219], ["Br", "2i", 0.3866, 0.6415, 0.678]], "relaxed_in": "r²SCAN+rVV10", "starting_structure": "a measured one from the Crystallography Open Database"}, "ground_state": {"method": "r²SCAN+rVV10", "program": "dft", "energy_above_hull_meV_per_atom": 343, "band_gap_eV": 1.51, "magnetic_order": "none"}, "notes_on_the_results": {"notes": ["Spin–orbit coupling doesn't change the gap in r²SCAN on this structure, and so is taken not to change HSE06's.", "The remaining notes are on the crystal's structure and ground state.", "Its volume ends 6% smaller than in the measured structure from which it began. The calculation leaves out thermal and zero-point expansion."]}, "run_times": {"this_property": ["HSE06 single point with band energies (74 atoms, 12 k-points, bands at 6 k-points): 56 s on 32 vCPUs (Intel Xeon).", "r²SCAN single point, 2 runs (74 atoms): 17 s (18 k-points) and 34 s (54 k-points) on 16 vCPUs (Intel Xeon).", "r²SCAN single point with band energies, 2 runs (74 atoms, 18 k-points): 50 s (bands at 30 k-points) and 61 s (bands at 87 k-points) on 16 vCPUs (Intel Xeon).", "r²SCAN+SOC single point with band energies (74 atoms, 18 k-points, with a search for the band edges over many further k-points): 40 s on 16 vCPUs (Intel Xeon).", "Together these used 84 vCPU-minutes.", "Of these, the runs added for a study of the band edges with spin–orbit coupling (methods run: r²SCAN, r²SCAN+SOC) used 54 vCPU-minutes.", "A calculation may also rest on runs that weren't added for it."]}}